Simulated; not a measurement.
{"material": "amorphous SiO₂/largely crystalline HfO₂ with an oxide layer of 50% Rb and 50% Zr", "family": "dipole layers between amorphous silica and largely crystalline hafnia", "design": {"dopant": "Rb", "codopant": "Zr", "share": 50}, "added_cations_1e14_per_cm2": {"Rb": 3.63, "Zr": 3.63}, "method": "Learned potentials made this structure. NEP89 quenched the two films, and PET-MAD relaxed them, and then, with every mass set to 25 u, melted the middle of the stack at 5000 K, held it at 3200 K for 4.5 ps, cooled it to 1400 K in 9 ps and then to 100 K, and relaxed it. r²SCAN at 500 eV (PAW, Γ point, dipole correction) then relaxed it for up to 12 steps, towards 0.12 eV/Å. Atoms tagged 0 stayed where the potentials put them, and those tagged 2 moved as one body. The undoped stacks' and crystalline oxides' values were calculated beforehand in the DFT code, with the same PAW files. A threshold shift is the vacuum step of a blank, which is the same stack with a layer of HfO₂, less this stack's.", "check_against_measurements": "This method missed its check: for six elements, differences between mean shifts were 0.32 V off, where 0.25 was allowed and predicting no change gives 0.44. That supports a large change's direction, and not its size. The other quantities are unchecked. No measured shift was compared for Rb. No measured shift was compared for Zr.", "limits": "There is no silicon channel, gate metal or fixed charge, and the layer was put at the interface by hand. The potentials have no explicit long-range electrostatics. PET-MAD's energies favour large dipoles more than r²SCAN's do, so it probably exaggerates differences between layers. The slab's free faces can set its gap. The melt's height is fixed by an assumed volume for each oxide, which the added thickness mostly repeats.", "note": "This is one small glass. Its step scatters from glass to glass by 0.6 to 1.2 V, depending on the layer, so only the mean of many is a prediction. A state's shares are as the DFT code divides it among the atoms, and another division would give other shares.", "zero_of_the_shifts": "The blank only adds HfO₂ to HfO₂, which should shift nothing, yet its vacuum step lies 0.26 ± 0.05 V from that of the stack with no layer, for an unknown cause. So the zero of these shifts is unsure by about that much, and those from the blank were mostly more negative than the measured ones.", "threshold_shift_of_all_cells_V": {"mean": -1.13, "standard_error": 0.084, "cells": 127, "mean_from_the_stack_with_no_layer": -0.869}, "r2SCAN": {"vacuum_step_hafnia_less_silica_eV": 0.225, "slab_gap_eV": 3.473, "highest_filled_state_shares": {"O": 0.95, "Si": 0.0, "Hf": 0.05, "Zr": 0.0, "Rb": 0.0}, "lowest_empty_state_shares": {"O": 0.68, "Si": 0.21, "Hf": 0.01, "Zr": 0.02, "Rb": 0.09}, "threshold_shift_V": -1.316, "largest_force_left_eV_per_angstrom": 1.574, "dopants": {"Rb": {"effective_coordination_number": 6.18, "oxygen_bond_angstrom": 2.981, "share_of_its_oxygens_on_Si": 0.64, "share_of_its_oxygens_on_Hf": 0.4}, "Zr": {"effective_coordination_number": 5.17, "oxygen_bond_angstrom": 2.075, "share_of_its_oxygens_on_Si": 0.32, "share_of_its_oxygens_on_Hf": 0.63}}, "Si_O_Si_bridges": 44, "oxygens_on_one_Si": 8, "O_O_bonds": 0}, "structure_from_the_learned_potentials": {"cell_angstrom": [10.5, 10.5, 29.0], "elements": "O O O Si O O Si Si O O O O O O Si O O Si Si O O O Si O O Si Si Si Si O O O Si Si O O O O O O O O O Si O Si O O O O O O Si Si Si O Si O Si O Si O O Si O Si Si O O O O O O O Hf Hf O O O Hf O O O Hf O Hf Hf O O O O Hf O Hf O O Hf O Hf O Hf O O Hf O Hf O O O O O O Hf O O O O Hf Hf Hf O O O O O Hf O Hf O O O Hf Hf Hf O O Hf O Hf O O O O O O O O Zr Rb O Rb O O O O Rb O Rb O Zr Zr Zr", "tags": "010101000100110001111001111100000010100001110011001100111000000011110011212111122111122221111111211112222122122221112211222111121211211221221121111111111111111111", "positions_angstrom": [[1.491, 1.993, 8.634], [2.586, 3.692, 10.464], [9.067, 2.102, 5.128], [4.615, 8.828, 16.223], [9.126, 8.83, 7.286], [2.709, 5.736, 12.114], [10.117, 4.784, 8.01], [3.852, 3.66, 6.297], [1.049, 8.034, 7.353], [3.203, 8.012, 15.958], [8.272, 7.332, 5.286], [5.706, 0.946, 7.855], [7.518, 2.17, 9.526], [0.173, 10.174, 8.752], [5.2, 6.271, 6.912], [8.322, 10.027, 5.091], [3.523, 3.583, 7.857], [0.788, 0.872, 9.597], [2.045, 4.233, 11.981], [0.434, 4.485, 11.954], [9.016, 8.983, 11.429], [2.605, 4.09, 5.385], [10.39, 8.672, 8.288], [1.944, 0.175, 10.507], [8.984, 6.248, 11.412], [8.587, 2.074, 10.781], [7.609, 9.875, 11.292], [9.618, 4.768, 11.126], [1.323, 4.971, 5.76], [8.034, 4.657, 5.482], [4.728, 7.453, 5.906], [4.507, 6.543, 8.359], [7.152, 0.854, 8.606], [3.943, 8.838, 6.202], [2.72, 7.353, 10.098], [4.949, 4.838, 6.208], [10.043, 4.692, 9.576], [9.481, 3.463, 7.306], [6.614, 1.457, 5.41], [8.233, 0.871, 7.387], [0.058, 4.29, 5.02], [7.308, 10.11, 9.649], [4.036, 0.532, 12.025], [3.811, 8.007, 9.101], [1.112, 4.947, 7.388], [1.286, 8.006, 5.74], [10.102, 1.669, 10.373], [3.903, 1.593, 9.623], [4.82, 10.1, 5.775], [6.773, 6.34, 7.173], [8.519, 3.59, 11.399], [10.127, 7.656, 9.493], [9.26, 3.594, 5.689], [5.319, 1.043, 6.265], [2.853, 2.759, 9.132], [3.049, 8.336, 12.685], [3.604, 0.231, 10.521], [9.29, 6.03, 7.371], [9.034, 8.709, 5.661], [0.013, 8.662, 5.012], [8.076, 6.075, 6.289], [2.578, 8.879, 5.352], [1.52, 6.485, 5.263], [8.101, 0.973, 5.764], [6.541, 9.274, 12.23], [2.33, 7.287, 11.72], [9.815, 7.644, 11.073], [0.715, 7.531, 11.866], [3.565, 8.89, 7.781], [4.25, 2.17, 5.869], [4.3, 9.32, 10.013], [8.043, 0.933, 11.783], [6.91, 5.37, 23.282], [2.474, 3.947, 19.889], [4.198, 5.607, 23.382], [4.396, 9.226, 19.576], [0.714, 6.122, 15.466], [2.524, 8.95, 18.727], [10.484, 7.268, 20.187], [4.315, 1.704, 23.421], [8.222, 0.255, 23.424], [1.345, 0.239, 13.988], [1.483, 1.2, 16.745], [9.149, 8.876, 19.455], [8.858, 3.87, 17.982], [6.98, 7.297, 22.595], [1.416, 3.563, 21.812], [5.277, 7.32, 23.814], [10.496, 3.487, 23.401], [5.569, 0.318, 20.065], [0.285, 2.336, 18.767], [10.016, 4.727, 16.344], [0.537, 10.167, 20.209], [8.779, 2.026, 19.141], [8.282, 1.282, 20.982], [4.224, 3.026, 17.466], [9.573, 9.077, 23.217], [2.557, 6.591, 20.402], [4.088, 5.334, 19.569], [2.969, 5.935, 17.885], [5.04, 1.901, 18.996], [8.039, 8.055, 23.988], [8.325, 6.18, 21.45], [9.188, 5.107, 22.975], [5.705, 1.954, 21.988], [2.067, 2.883, 18.165], [2.729, 2.113, 22.339], [4.908, 5.394, 21.567], [3.324, 9.527, 21.269], [2.344, 5.019, 22.818], [2.993, 10.496, 23.581], [8.497, 9.01, 21.506], [6.4, 3.875, 21.833], [5.869, 5.328, 18.117], [6.91, 2.146, 18.144], [2.111, 3.774, 16.219], [10.272, 6.767, 23.461], [4.188, 8.934, 23.051], [6.547, 7.327, 18.102], [1.078, 10.45, 18.362], [4.646, 3.654, 23.896], [5.506, 0.014, 23.541], [8.033, 3.294, 22.88], [8.43, 6.834, 18.6], [10.136, 3.062, 15.254], [9.251, 5.376, 19.675], [5.157, 3.547, 20.027], [9.4, 1.799, 22.758], [9.298, 0.201, 18.421], [0.22, 0.349, 23.368], [0.164, 8.62, 17.891], [4.167, 3.27, 15.457], [6.842, 0.114, 21.915], [1.43, 7.178, 18.773], [4.07, 5.181, 14.876], [2.891, 7.347, 23.277], [1.702, 0.217, 21.848], [3.501, 1.568, 14.749], [1.308, 6.824, 22.07], [5.813, 8.768, 21.648], [0.362, 1.921, 21.355], [0.042, 5.017, 21.329], [0.85, 8.793, 22.184], [6.133, 3.196, 15.46], [0.328, 5.441, 18.204], [4.757, 9.696, 17.582], [7.928, 3.89, 20.318], [1.337, 2.057, 14.884], [5.868, 7.025, 13.565], [2.278, 3.294, 13.241], [10.22, 8.626, 15.027], [2.966, 1.231, 19.04], [8.159, 5.279, 15.973], [4.981, 7.307, 19.397], [4.781, 9.679, 14.856], [7.007, 0.766, 14.481], [5.885, 7.775, 16.279], [5.713, 4.376, 9.976], [7.205, 8.964, 18.998], [2.651, 6.054, 15.896], [6.973, 4.029, 17.072], [3.261, 10.22, 13.652]]}, "structure_after_r2SCAN": {"cell_angstrom": [10.5, 10.5, 29.0], "elements": "O O O Si O O Si Si O O O O O O Si O O Si Si O O O Si O O Si Si Si Si O O O Si Si O O O O O O O O O Si O Si O O O O O O Si Si Si O Si O Si O Si O O Si O Si Si O O O O O O O Hf Hf O O O Hf O O O Hf O Hf Hf O O O O Hf O Hf O O Hf O Hf O Hf O O Hf O Hf O O O O O O Hf O O O O Hf Hf Hf O O O O O Hf O Hf O O O Hf Hf Hf O O Hf O Hf O O O O O O O O Zr Rb O Rb O O O O Rb O Rb O Zr Zr Zr", "tags": "010101000100110001111001111100000010100001110011001100111000000011110011212111122111122221111111211112222122122221112211222111121211211221221121111111111111111111", "positions_angstrom": [[1.491, 1.993, 8.634], [2.638, 3.732, 10.382], [9.067, 2.102, 5.128], [6.112, 8.702, 16.056], [9.126, 8.83, 7.286], [2.718, 5.767, 12.095], [10.117, 4.784, 8.01], [3.852, 3.66, 6.297], [1.049, 8.034, 7.353], [4.904, 7.617, 15.786], [8.272, 7.332, 5.286], [5.706, 0.946, 7.855], [7.602, 2.105, 9.561], [0.195, 10.176, 8.739], [5.2, 6.271, 6.912], [8.322, 10.027, 5.091], [3.523, 3.583, 7.857], [0.849, 0.849, 9.6], [2.21, 4.219, 11.914], [0.587, 4.268, 12.005], [8.864, 8.807, 11.53], [2.605, 4.09, 5.385], [10.39, 8.672, 8.288], [2.03, 0.146, 10.479], [9.281, 6.167, 11.505], [8.651, 1.991, 10.818], [7.559, 9.834, 11.276], [9.792, 4.654, 11.156], [1.323, 4.971, 5.76], [8.034, 4.657, 5.482], [4.728, 7.453, 5.906], [4.507, 6.543, 8.359], [7.152, 0.854, 8.606], [3.943, 8.838, 6.202], [2.718, 7.37, 10.07], [4.949, 4.838, 6.208], [10.137, 4.653, 9.586], [9.481, 3.463, 7.306], [6.614, 1.457, 5.41], [8.233, 0.871, 7.387], [0.058, 4.29, 5.02], [7.308, 10.076, 9.638], [4.383, 0.653, 11.709], [3.838, 7.959, 9.068], [1.112, 4.947, 7.388], [1.286, 8.006, 5.74], [10.171, 1.573, 10.454], [3.891, 1.566, 9.48], [4.82, 10.1, 5.775], [6.773, 6.34, 7.173], [8.655, 3.512, 11.441], [10.143, 7.694, 9.535], [9.26, 3.594, 5.689], [5.319, 1.043, 6.265], [2.865, 2.77, 9.088], [3.425, 8.292, 12.587], [3.679, 0.22, 10.391], [9.29, 6.03, 7.371], [9.034, 8.709, 5.661], [0.013, 8.662, 5.012], [8.076, 6.075, 6.289], [2.578, 8.879, 5.352], [1.52, 6.485, 5.263], [8.101, 0.973, 5.764], [6.347, 9.307, 12.126], [2.486, 7.342, 11.701], [9.93, 7.647, 11.126], [0.864, 7.737, 11.905], [3.565, 8.89, 7.781], [4.25, 2.17, 5.869], [4.352, 9.274, 9.968], [8.053, 0.844, 11.8], [8.607, 5.056, 23.04], [4.171, 3.682, 19.703], [5.895, 5.293, 23.14], [6.158, 8.866, 19.38], [2.28, 5.909, 15.313], [4.254, 8.617, 18.504], [12.19, 6.973, 19.953], [6.012, 1.39, 23.179], [9.919, -0.059, 23.182], [2.741, 0.078, 14.047], [3.024, 1.082, 16.662], [10.846, 8.612, 19.19], [10.354, 3.696, 17.772], [8.676, 6.983, 22.354], [3.113, 3.249, 21.571], [6.973, 7.006, 23.573], [12.193, 3.173, 23.159], [7.269, -0.003, 19.826], [1.803, 2.389, 18.697], [11.441, 4.67, 16.219], [2.182, 9.856, 19.944], [10.398, 1.777, 18.927], [9.984, 0.964, 20.744], [5.781, 2.606, 17.243], [11.269, 8.763, 22.975], [4.292, 6.335, 20.158], [5.779, 5.039, 19.336], [4.581, 5.556, 17.65], [6.583, 1.566, 18.812], [9.735, 7.741, 23.746], [10.022, 5.866, 21.209], [10.885, 4.792, 22.734], [7.402, 1.639, 21.746], [3.592, 2.705, 17.98], [4.426, 1.799, 22.098], [6.605, 5.08, 21.325], [5.036, 9.214, 21.014], [4.041, 4.705, 22.577], [4.69, 10.182, 23.339], [10.194, 8.696, 21.265], [8.097, 3.561, 21.592], [7.369, 5.024, 17.781], [8.495, 1.849, 17.932], [3.741, 3.524, 15.976], [11.968, 6.452, 23.22], [5.884, 8.62, 22.809], [8.298, 6.971, 17.698], [2.868, 10.129, 18.159], [6.342, 3.34, 23.654], [7.203, -0.3, 23.3], [9.73, 2.98, 22.638], [10.14, 6.555, 18.414], [11.572, 2.94, 15.314], [10.931, 5.062, 19.476], [6.831, 3.242, 19.763], [11.096, 1.485, 22.516], [10.974, -0.019, 18.161], [1.917, 0.035, 23.127], [1.863, 8.33, 17.67], [5.755, 2.92, 15.269], [8.539, -0.2, 21.674], [3.12, 6.874, 18.551], [5.577, 4.768, 14.502], [4.588, 7.033, 23.035], [3.398, -0.097, 21.606], [4.864, 1.596, 14.183], [3.005, 6.51, 21.828], [7.51, 8.454, 21.406], [2.088, 1.597, 21.146], [1.741, 4.714, 21.094], [2.547, 8.479, 21.942], [7.729, 2.834, 15.244], [1.974, 5.145, 17.978], [6.294, 9.605, 17.408], [9.593, 3.565, 20.114], [2.748, 1.953, 14.733], [7.124, 6.849, 13.462], [2.822, 3.25, 12.986], [11.776, 8.438, 14.869], [4.475, 0.982, 18.933], [9.546, 5.302, 15.946], [6.774, 6.991, 19.07], [6.029, 9.689, 14.789], [8.815, 0.13, 15.733], [7.516, 7.808, 16.029], [5.474, 3.189, 11.577], [8.891, 8.672, 18.542], [4.206, 5.694, 15.66], [8.506, 3.715, 16.859], [4.572, 9.984, 13.368]]}, "run_times": ["melt and quench of 2 cells with the learned potential PET-MAD, 64 runs (162 atoms): 2,123 to 4,220 s each on 4 vCPUs (AMD EPYC, Intel Xeon).", "r²SCAN relaxation, 127 runs (162 atoms): 100 to 1,238 s each on 16 vCPUs (AMD EPYC, Intel Xeon).", "HSE06 single point, 4 runs (162 atoms): 411 to 592 s each on 16 vCPUs (AMD EPYC)."]}